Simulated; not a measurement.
{"series": "Ions by the loss of NH2 from ZrCl(NH2)ₙ, in the gas", "what_changes": "the number of NH2 ligands, n", "about": "These values are gathered from the members' own records, and the series may have further members that aren't given here. A pair of members is compared in the methods that have both. The methods disagree on it if two put it in opposite orders, each by more than any stated margin, and it's otherwise too close to tell if one is within that margin. Signs are counted likewise. A percentage is null where the mean size is within the margin. Agreement between methods doesn't show that they're right.", "quantities": [{"quantity": "the threshold at 0 K of dissociative attachment, with the electron on what is lost, in eV", "methods_and_checks": ["A threshold is the least energy that an electron has to bring for the parts at rest, with no barrier or resonance calculated, and a negative one means that the step gives out energy. Single points in PySCF, in a triple-zeta basis with diffuse functions (quadruple zeta for CCSD(T)), on ωB97X-D3(BJ) structures, with a shared spin–orbit shift and, unless the value is vertical, zero-point energy. A member may never have been made. Each ion has the lowest form that any start reached. Other isomers weren't searched for, and may lie lower. Thresholds of attachment aren't checked against measurements."], "members": [{"member": "e⁻ + ZrCl(NH2) → ZrCl + NH2⁻", "note": "The singlet of ZrCl(NH2) lies too close to its triplet to be sure of its spin. The doublet of ZrCl lies too close to its quartet to be sure of its spin.", "ωB97M-V": 3.79, "PBE0-D3(BJ)": 3.8, "r²SCAN-D4": 3.74, "B2GP-PLYP-D3(BJ)": 3.89, "CCSD(T)": 3.86}, {"member": "e⁻ + ZrCl(NH2)2 → ZrCl(NH2) + NH2⁻", "note": "The singlet of ZrCl(NH2) lies too close to its triplet to be sure of its spin.", "ωB97M-V": 3.92, "PBE0-D3(BJ)": 3.92, "r²SCAN-D4": 3.88, "B2GP-PLYP-D3(BJ)": 3.94, "CCSD(T)": 3.91}, {"member": "e⁻ + ZrCl(NH2)3 → ZrCl(NH2)2 + NH2⁻", "ωB97M-V": 3.59, "PBE0-D3(BJ)": 3.59, "r²SCAN-D4": 3.53, "B2GP-PLYP-D3(BJ)": 3.63, "CCSD(T)": 3.55}], "agreement": {"margin": 0.05, "all methods": {"on_each_member's_sign": {"agree": 3, "disagree": 0}, "on_each_pair's_order": {"agree": 2, "disagree": 0, "too_close_to_tell": 1}}, "PBE0-D3(BJ) against ωB97M-V": {"on_each_member's_sign": {"agree": 3, "disagree": 0}, "on_each_pair's_order": {"agree": 3, "disagree": 0}, "mean_difference": 0.00333, "mean_absolute_difference_as_percent_of_the_mean_size": 0.1, "mean_absolute_difference_in_changes_between_members_as_percent_of_their_mean_size": 3.0}, "r²SCAN-D4 against ωB97M-V": {"on_each_member's_sign": {"agree": 3, "disagree": 0}, "on_each_pair's_order": {"agree": 3, "disagree": 0}, "mean_difference": -0.05, "mean_absolute_difference_as_percent_of_the_mean_size": 1.3, "mean_absolute_difference_in_changes_between_members_as_percent_of_their_mean_size": 6.1}, "B2GP-PLYP-D3(BJ) against ωB97M-V": {"on_each_member's_sign": {"agree": 3, "disagree": 0}, "on_each_pair's_order": {"agree": 2, "disagree": 0, "too_close_to_tell": 1}, "mean_difference": 0.0533, "mean_absolute_difference_as_percent_of_the_mean_size": 1.4, "mean_absolute_difference_in_changes_between_members_as_percent_of_their_mean_size": 24.2}, "CCSD(T) against ωB97M-V": {"on_each_member's_sign": {"agree": 3, "disagree": 0}, "on_each_pair's_order": {"agree": 2, "disagree": 0, "too_close_to_tell": 1}, "mean_difference": 0.00667, "mean_absolute_difference_as_percent_of_the_mean_size": 1.1, "mean_absolute_difference_in_changes_between_members_as_percent_of_their_mean_size": 33.3}}}, {"quantity": "the threshold at 0 K of dissociative ionisation, in eV", "methods_and_checks": ["A threshold is the least energy that an electron has to bring for the parts at rest, with no barrier or resonance calculated, and a negative one means that the step gives out energy. Single points in PySCF, in a triple-zeta basis with diffuse functions (quadruple zeta for CCSD(T)), on ωB97X-D3(BJ) structures, with a shared spin–orbit shift and, unless the value is vertical, zero-point energy. A member may never have been made. Each ion has the lowest form that any start reached. Other isomers weren't searched for, and may lie lower. The check that follows covers only the members that are marked as within it. On 16 measured thresholds of dissociative ionisation (of halomethanes, three hydrides and three carbonyls), ωB97M-V is off by a mean of 0.25 eV (2.1%), which passes the limit of 3% that was set beforehand, as do its trends."], "members": [{"member": "e⁻ + ZrCl(NH2) → ZrCl⁺ + NH2 + 2 e⁻", "note": "The singlet of ZrCl(NH2) lies too close to its triplet to be sure of its spin.", "ωB97M-V": 10.98, "PBE0-D3(BJ)": 10.97, "r²SCAN-D4": 10.94, "B2GP-PLYP-D3(BJ)": 11.0, "CCSD(T)": 11.06}, {"member": "e⁻ + ZrCl(NH2)2 → ZrCl(NH2)⁺ + NH2 + 2 e⁻", "ωB97M-V": 11.09, "PBE0-D3(BJ)": 11.0, "r²SCAN-D4": 10.94, "B2GP-PLYP-D3(BJ)": 11.13, "CCSD(T)": 11.2}, {"member": "e⁻ + ZrCl(NH2)3 → ZrCl(NH2)2⁺ + NH2 + 2 e⁻", "ωB97M-V": 10.69, "PBE0-D3(BJ)": 10.54, "r²SCAN-D4": 10.47, "B2GP-PLYP-D3(BJ)": 10.69, "CCSD(T)": 10.75}], "agreement": {"margin": 0.05, "all methods": {"on_each_member's_sign": {"agree": 3, "disagree": 0}, "on_each_pair's_order": {"agree": 2, "disagree": 0, "too_close_to_tell": 1}}, "PBE0-D3(BJ) against ωB97M-V": {"on_each_member's_sign": {"agree": 3, "disagree": 0}, "on_each_pair's_order": {"agree": 2, "disagree": 0, "too_close_to_tell": 1}, "mean_difference": -0.0833, "mean_absolute_difference_as_percent_of_the_mean_size": 0.8, "mean_absolute_difference_in_changes_between_members_as_percent_of_their_mean_size": 35.0}, "r²SCAN-D4 against ωB97M-V": {"on_each_member's_sign": {"agree": 3, "disagree": 0}, "on_each_pair's_order": {"agree": 2, "disagree": 0, "too_close_to_tell": 1}, "mean_difference": -0.137, "mean_absolute_difference_as_percent_of_the_mean_size": 1.3, "mean_absolute_difference_in_changes_between_members_as_percent_of_their_mean_size": 45.0}, "B2GP-PLYP-D3(BJ) against ωB97M-V": {"on_each_member's_sign": {"agree": 3, "disagree": 0}, "on_each_pair's_order": {"agree": 3, "disagree": 0}, "mean_difference": 0.02, "mean_absolute_difference_as_percent_of_the_mean_size": 0.2, "mean_absolute_difference_in_changes_between_members_as_percent_of_their_mean_size": 10.0}, "CCSD(T) against ωB97M-V": {"on_each_member's_sign": {"agree": 3, "disagree": 0}, "on_each_pair's_order": {"agree": 3, "disagree": 0}, "mean_difference": 0.0833, "mean_absolute_difference_as_percent_of_the_mean_size": 0.8, "mean_absolute_difference_in_changes_between_members_as_percent_of_their_mean_size": 12.5}}}, {"quantity": "the threshold at 0 K of dissociative attachment, with the electron on what remains, in eV", "methods_and_checks": ["A threshold is the least energy that an electron has to bring for the parts at rest, with no barrier or resonance calculated, and a negative one means that the step gives out energy. Single points in PySCF, in a triple-zeta basis with diffuse functions (quadruple zeta for CCSD(T)), on ωB97X-D3(BJ) structures, with a shared spin–orbit shift and, unless the value is vertical, zero-point energy. A member may never have been made. Each ion has the lowest form that any start reached. Other isomers weren't searched for, and may lie lower. Thresholds of attachment aren't checked against measurements."], "members": [{"member": "e⁻ + ZrCl(NH2) → ZrCl⁻ + NH2", "note": "The singlet of ZrCl(NH2) lies too close to its triplet to be sure of its spin. In the reference determinant of B2GP-PLYP-D3(BJ), ZrCl⁻ is a mixture of spins (⟨S²⟩ is 2.22, against 2.00 for a pure triplet), which makes B2GP-PLYP-D3(BJ) less sure.", "ωB97M-V": 3.33, "PBE0-D3(BJ)": 3.4, "r²SCAN-D4": 3.37, "B2GP-PLYP-D3(BJ)": 3.46, "CCSD(T)": 3.29}, {"member": "e⁻ + ZrCl(NH2)2 → ZrCl(NH2)⁻ + NH2", "ωB97M-V": 3.56, "PBE0-D3(BJ)": 3.65, "r²SCAN-D4": 3.7, "B2GP-PLYP-D3(BJ)": 3.62, "CCSD(T)": 3.5}, {"member": "e⁻ + ZrCl(NH2)3 → ZrCl(NH2)2⁻ + NH2", "ωB97M-V": 3.79, "PBE0-D3(BJ)": 3.78, "r²SCAN-D4": 3.76, "B2GP-PLYP-D3(BJ)": 3.75, "CCSD(T)": 3.63}], "agreement": {"margin": 0.05, "all methods": {"on_each_member's_sign": {"agree": 3, "disagree": 0}, "on_each_pair's_order": {"agree": 3, "disagree": 0}}, "PBE0-D3(BJ) against ωB97M-V": {"on_each_member's_sign": {"agree": 3, "disagree": 0}, "on_each_pair's_order": {"agree": 3, "disagree": 0}, "mean_difference": 0.05, "mean_absolute_difference_as_percent_of_the_mean_size": 1.6, "mean_absolute_difference_in_changes_between_members_as_percent_of_their_mean_size": 21.7}, "r²SCAN-D4 against ωB97M-V": {"on_each_member's_sign": {"agree": 3, "disagree": 0}, "on_each_pair's_order": {"agree": 3, "disagree": 0}, "mean_difference": 0.05, "mean_absolute_difference_as_percent_of_the_mean_size": 2.0, "mean_absolute_difference_in_changes_between_members_as_percent_of_their_mean_size": 37.0}, "B2GP-PLYP-D3(BJ) against ωB97M-V": {"on_each_member's_sign": {"agree": 3, "disagree": 0}, "on_each_pair's_order": {"agree": 3, "disagree": 0}, "mean_difference": 0.05, "mean_absolute_difference_as_percent_of_the_mean_size": 2.2, "mean_absolute_difference_in_changes_between_members_as_percent_of_their_mean_size": 37.0}, "CCSD(T) against ωB97M-V": {"on_each_member's_sign": {"agree": 3, "disagree": 0}, "on_each_pair's_order": {"agree": 3, "disagree": 0}, "mean_difference": -0.0867, "mean_absolute_difference_as_percent_of_the_mean_size": 2.4, "mean_absolute_difference_in_changes_between_members_as_percent_of_their_mean_size": 26.1}}}]}